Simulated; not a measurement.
{"formula": "SrCa(CO3)2", "space_group": "Pmc2_1", "property": "point defect", "of": {"defect": "La on Ca's site"}, "method": {"name": "DD-RSH-CAM supercell at one k-point, with the atoms held where r²SCAN left them after a search in PBEsol, and corrected for its size", "program": "VASP 6.6.1, with our DFT code for the band gap and the permittivities, and pydefect 0.10.1 for the correction", "known_error": "Seventeen donors' levels were 0.19 eV from measured ones on average, but the six deeper than 0.1 eV were 0.4 off and the worst 1.7."}, "notes": ["Charges from +1 to −1 were calculated, in a supercell of 80 atoms whose images lie 10.5 Å apart. There, at one mean-value k-point, away from Γ, VASP relaxed eleven defect structures with PBEsol, and then, with r²SCAN, the best at each charge that the defect held. A relaxation stops, often at its first step in the second functional, once it is predicted to gain under 4 meV more in the first or 8 meV in the second, and that gain is counted. One that runs out of steps may have up to 50 meV left. The size correction (after Kumagai and Oba) uses a static permittivity of 6.3 to 9.4 by axis.", "VASP then ran DD-RSH-CAM on three of the defect's structures and on the perfect cell, with the atoms held. Those are the states that were stable in r²SCAN or might become so, with any other spin that lay lowest in PBEsol but that neither of the two could hold, and the hybrid hasn't tested any other charge. The valence-band top is the perfect cell's highest level, moved by r²SCAN's step from its k-point to the true top, and the gap of 9.4 eV is DD-RSH-CAM's by our DFT code. DD-RSH-CAM's share of exact exchange falls from 100% at short range to 37% at long range, which is the inverse of the crystal's electronic permittivity, and is half way between at 0.3 Å.", "Where La has a partly filled d or f shell, its levels are less sure, since its structures and spins come from semilocal functionals, and a hybrid too can misplace such a shell.", "This La has its usual valence at a charge of +1, so at −1 the last electrons may be trapped on the host's atoms beside it. Only the nearest neighbours are listed, so longer bonds may be left out.", "In our tests on nine oxides of Zn, Cd or main-group metals, DD-RSH-CAM's gap was always wider than the measured one, by 0.7 eV on average. So this gap may be too wide, and levels may lie nearer one edge or both than is given.", "The remaining notes are on the crystal's structure and ground state.", "The gap in r²SCAN is typically 20 to 30% too narrow, by our tests."], "caution": "Some of these results are doubtful; see the notes after them.", "structure": {"cell": {"a": 5.246, "b": 6.393, "c": 7.343}, "sites": [["Sr", "2a", 0, 0.1115, 0], ["Ca", "2b", 0.5, 0.4823, 0.2947], ["C", "2a", 0, 0.4139, 0.5835], ["C", "2b", 0.5, 0.0383, 0.3222], ["O", "2a", 0, 0.2436, 0.6702], ["O", "2b", 0.5, 0.1504, 0.881], ["O", "4c", 0.211, 0.4923, 0.041], ["O", "4c", 0.2884, 0.1372, 0.2967]], "relaxed_in": "r²SCAN", "starting_structure": "a calculated one from the Materials Project"}, "values": {"host_band_gap_eV": 9.44, "stable_charges": [1, -1], "further_charges_may_be_stable": true, "transition_levels": [{"charges": "+1/-1", "above_valence_band_eV": 7.23, "below_conduction_band_eV": 2.22}]}, "ground_state": {"method": "r²SCAN", "program": "our DFT code", "energy_above_hull_meV_per_atom": 3, "magnetic_order": "none"}, "notes_on_the_results": {"notes": ["As the Fermi level rises through the gap, the defect's charge goes from +1 to −1. (+1/−1) lies 7.23 eV above the valence-band top and 2.22 eV below the conduction-band bottom. It takes more than one electron at once, but there the charge 0 lies 0.02 eV higher, so near that a negative U isn't shown.", "Counting from the valence-band top, the study from r²SCAN's energies, in HSE06's gap of 6.8 eV, has (+1/−1) at 5.06 eV. That puts (+1/−1) 1.73 eV below HSE06's conduction-band bottom.", "At a charge of +1, it has 9 O at 2.45 to 2.73 Å and 3 C at 2.96 to 2.99 Å, where Ca had 7 O at 2.37 to 2.47 Å and 3 C at 2.85 to 3.12 Å. At a charge of −1, it has 8 O at 2.39 to 2.77 Å and 1 C at 2.44 Å, where Ca had 7 O at 2.37 to 2.47 Å and 1 C at 2.85 Å (of which 1 C is now 3.07 Å away), and lies 0.4 Å off the site.", "At a charge of −1, DD-RSH-CAM leaves a force of 1.0 eV/Å, net of any in the perfect cell, on an atom, so that state might gain up to some tenths of an eV by relaxing."]}, "run_times": {"this_property": ["Our DFT code, r²SCAN DFPT permittivity and Born charges with their ground state (20 atoms, 54 k-points, further k-points of its own for the field's response): 14 s on 16 vCPUs (AMD EPYC).", "Our DFT code, RPA@r²SCAN dielectric matrix at one q-point with its ground state (20 atoms, 2 k-points, 1,027 empty bands, 150 eV screening cutoff): 23 s on 16 vCPUs (AMD EPYC).", "Our DFT code, DD-RSH-CAM single point (20 atoms, 24 k-points): 50 s on 16 vCPUs (AMD EPYC).", "Our DFT code, DD-RSH-CAM's screened stand-in single point with band energies (20 atoms, 24 k-points, bands at 2 k-points): 59 s on 16 vCPUs (AMD EPYC).", "Our DFT code, r²SCAN single point (20 atoms, 54 k-points): 20 s on 4 vCPUs (AMD EPYC).", "Our DFT code, HSE06 single point with band energies (20 atoms, 24 k-points, bands at 2 k-points): 55 s on 16 vCPUs (AMD EPYC).", "Our DFT code, r²SCAN single point with band energies (20 atoms, 72 k-points, bands at 4 k-points): 20 s on 4 vCPUs (AMD EPYC).", "Our DFT code, r²SCAN DFPT Γ-point phonons, permittivity and Born charges with their ground state (20 atoms, 54 k-points, further k-points of its own for the field's response): 51 s on 16 vCPUs (AMD EPYC).", "pydefect, finite-size charge corrections, 12 runs: 2 to 6 s each on 4 vCPUs, summing to 32 s.", "Its runs, timed or not, include those on the perfect crystal, and the semilocal search for the defect's structures."]}}